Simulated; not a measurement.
{"material": "amorphous GaNbO₄ on 4H-SiC", "family": "amorphous insulators on GaN and silicon carbide", "design": {"channel": "4H-SiC", "host": "Nb", "guest": "Ga", "share": 0.5, "nitrogen": 0}, "what": "one cell of amorphous GaNbO₄", "formula": "Ga18Nb18O72", "method": "Quenched from the melt with the learned potential PET-MAD, which also gave the vibrations, and relaxed with its cell in r²SCAN (our DFT code). The gap with vibrations is from one snapshot, so its difference from the gap at rest is noisy. A gap is at Γ. It passes over one filled level for every 20 anions, and up to as many empty ones that are spread over fewer than ten atoms. The number of empty levels that are passed over is 2 in r²SCAN, 2 in HSE06, and in dielectric-dependent PBE0 3 at rest and 3 in the snapshot. So those four gaps may not all end on the same level. With 2 empty levels passed over in each, and the same filled ones, the gaps would be 3.82, 4.89, 6.00 and 5.48 eV. Our DFT code is version 0.2.0, and VASP is version 6.6.1, in our patched build r10. PET-MAD gives forces in two ways, as the gradient of its energy and by a quicker direct prediction, which needn't agree with it. This cell was quenched with the gradient, and the glasses in the method's own check against measurements with the direct forces. The optical permittivity is from r²SCAN in VASP.", "check_against_measurements": {"summary": "Barriers for holes were compared with 18 photoemission values from three groups, mostly of simple oxides on GaN. A change of insulator within one group's values was 0.63 eV off, against 1.03 eV for predicting no change, but among the metal oxides alone it was hardly better than predicting no change. Barriers for electrons failed the same check (1.6 eV off, no better than no change), and oxynitrides, the interface's own dipole and the other properties are unchecked.", "properties": {"barrier for holes": {"bar": "missed, with an error in a change of 0.63 eV, where 0.5 was allowed and predicting no change gives 1.03", "least_change_taken_as_resolved": "0.65 eV"}}, "failed": {"barrier for electrons": "an error in a change of 1.63 eV, against a bar of 0.50 and 1.60 for predicting no change"}}, "known_limit": "Against 12 measured cases on GaN and SiC, ten of this method's conduction edges were within about 0.8 eV, as often high as low. MgO's was about 3 eV too low, and that of an oxide of Al and Ti 1.5 eV too high. So a change in the barrier for electrons between insulators was no better than predicting none.", "caveats": ["By our own rule, a cell is partly crystallised if its cations' strongest Bragg peak is over half a perfect crystal's. Glassy ones have 0.15 to 0.4 of it, and some lie between.", "The hybrid's gaps of these glasses can miss those of real films by about 2 eV either way. Silica's is 9.9 eV against a measured 8.9 (Afanas'ev and Stesmans, 2000), and MgO's barriers on GaN are 2.3 eV for holes and 0.1 for electrons, against a measured 1.2 and 2.8 (Supardan and colleagues, 2019)."], "quench_ps": 15.0, "partly_crystallised": false, "density_g_cm3": 4.068, "optical_permittivity_zz": 3.487, "gap_ev": {"r2scan": 3.825, "hse06": 4.894, "dielectric_dependent_pbe0": 6.048, "dielectric_dependent_pbe0_with_vibrations": 5.633}, "cations": {"Ga": {"anions_around": 4.333, "median_bond_angstrom": 1.859}, "Nb": {"anions_around": 5.111, "median_bond_angstrom": 1.914}}, "largest_force_left_ev_angstrom": 0.033, "structure_from_learned_potential": {"lattice_angstrom": [[11.944, 0.0, 0.0], [0.0, 11.944, 0.0], [0.0, 0.0, 11.944]], "sites_fractional": [["O", 0.3672, 0.887, 0.6692], ["O", 0.4111, 0.6738, 0.1134], ["O", 0.1858, 0.6777, 0.0654], ["O", 0.3229, 0.2764, 0.6874], ["O", 0.4318, 0.092, 0.7742], ["O", 0.7059, 0.343, 0.9232], ["Nb", 0.328, 0.77, 0.0256], ["Nb", 0.2969, 0.249, 0.507], ["Nb", 0.563, 0.4, 0.9111], ["O", 0.426, 0.3319, 0.4766], ["Nb", 0.5441, 0.4209, 0.4097], ["O", 0.3112, 0.7388, 0.8786], ["O", 0.0166, 0.0955, 0.3366], ["Nb", 0.0221, 0.4741, 0.8523], ["Nb", 0.7421, 0.0563, 0.0811], ["O", 0.7533, 0.4076, 0.6558], ["Ga", 0.0369, 0.7662, 0.7566], ["O", 0.5308, 0.5226, 0.5294], ["O", 0.8606, 0.954, 0.0121], ["O", 0.1588, 0.8109, 0.6866], ["Ga", 0.7535, 0.781, 0.7316], ["Ga", 0.1927, 0.9236, 0.2442], ["Ga", 0.8357, 0.3252, 0.9997], ["O", 0.6847, 0.6422, 0.71], ["O", 0.3489, 0.1051, 0.5326], ["O", 0.0936, 0.2613, 0.1283], ["Ga", 0.2974, 0.75, 0.7196], ["O", 0.8956, 0.7319, 0.7078], ["O", 0.32, 0.4507, 0.0913], ["O", 0.6766, 0.8639, 0.6242], ["Ga", 0.9366, 0.6452, 0.4547], ["O", 0.5517, 0.913, 0.8016], ["O", 0.8419, 0.5669, 0.5437], ["O", 0.6133, 0.0668, 0.988], ["Nb", 0.9719, 0.9409, 0.4158], ["O", 0.868, 0.4187, 0.1162], ["Ga", 0.1915, 0.5202, 0.0954], ["O", 0.7456, 0.7944, 0.8863], ["O", 0.9228, 0.7132, 0.0549], ["Ga", 0.0752, 0.2371, 0.9803], ["O", 0.4406, 0.8873, 0.0005], ["O", 0.9909, 0.3214, 0.3126], ["O", 0.1984, 0.0736, 0.1984], ["Nb", 0.9639, 0.4549, 0.2356], ["Nb", 0.4887, 0.0027, 0.9056], ["Ga", 0.0751, 0.3342, 0.608], ["Ga", 0.3327, 0.0309, 0.6638], ["O", 0.5352, 0.6703, 0.3135], ["O", 0.7126, 0.8976, 0.1367], ["O", 0.719, 0.1062, 0.2272], ["Nb", 0.4175, 0.772, 0.374], ["O", 0.0986, 0.4253, 0.7299], ["Ga", 0.5453, 0.5818, 0.6699], ["Nb", 0.6915, 0.1458, 0.3844], ["O", 0.3394, 0.0848, 0.9578], ["O", 0.0478, 0.8385, 0.9035], ["O", 0.4615, 0.7052, 0.6971], ["O", 0.9653, 0.3878, 0.5203], ["O", 0.6915, 0.6934, 0.1131], ["O", 0.4501, 0.2888, 0.9041], ["O", 0.8747, 0.513, 0.8247], ["O", 0.0858, 0.0791, 0.9802], ["Nb", 0.6264, 0.7764, 0.242], ["Ga", 0.0594, 0.7068, 0.9843], ["O", 0.0666, 0.6346, 0.8452], ["O", 0.2099, 0.409, 0.5232], ["O", 0.7861, 0.2306, 0.4773], ["O", 0.9035, 0.5648, 0.3249], ["O", 0.5495, 0.4868, 0.0354], ["O", 0.2674, 0.6081, 0.6547], ["O", 0.7043, 0.4345, 0.4057], ["Ga", 0.9858, 0.9763, 0.922], ["Nb", 0.2247, 0.5661, 0.5163], ["O", 0.1064, 0.5104, 0.2221], ["O", 0.9884, 0.2194, 0.6929], ["O", 0.5035, 0.868, 0.255], ["O", 0.0444, 0.9952, 0.5445], ["O", 0.1462, 0.2048, 0.5612], ["O", 0.7137, 0.8061, 0.3645], ["O", 0.2305, 0.8911, 0.0901], ["Nb", 0.1033, 0.2043, 0.2757], ["O", 0.8312, 0.1743, 0.0395], ["O", 0.8228, 0.9984, 0.4223], ["Ga", 0.8125, 0.5591, 0.6937], ["O", 0.9697, 0.0071, 0.7738], ["Nb", 0.7893, 0.7881, 0.0323], ["O", 0.2004, 0.2716, 0.8995], ["O", 0.485, 0.4654, 0.2768], ["O", 0.4918, 0.8272, 0.4936], ["O", 0.0849, 0.6194, 0.4896], ["O", 0.2333, 0.2425, 0.3572], ["Nb", 0.8113, 0.389, 0.5178], ["Ga", 0.2241, 0.0435, 0.0473], ["Nb", 0.3263, 0.2195, 0.8281], ["Ga", 0.5176, 0.8426, 0.6557], ["O", 0.2943, 0.8598, 0.3352], ["Ga", 0.7023, 0.9092, 0.4772], ["O", 0.0546, 0.8861, 0.2924], ["O", 0.9284, 0.7981, 0.4595], ["O", 0.6127, 0.0355, 0.4587], ["O", 0.5901, 0.2559, 0.3637], ["O", 0.9635, 0.3177, 0.9126], ["O", 0.0809, 0.4826, 0.9974], ["Ga", 0.442, 0.5206, 0.14], ["O", 0.2085, 0.0845, 0.7441], ["Nb", 0.0615, 0.0888, 0.6748], ["O", 0.5366, 0.4798, 0.7843], ["O", 0.3275, 0.6423, 0.4192]]}, "structure_after_r2scan": {"lattice_angstrom": [[12.173, -0.15, -0.206], [-0.15, 12.266, -0.057], [-0.206, -0.057, 11.158]], "sites_fractional": [["O", 0.3675, 0.882, 0.6532], ["O", 0.3921, 0.7037, 0.1308], ["O", 0.1792, 0.7033, 0.0962], ["O", 0.3006, 0.2723, 0.6972], ["O", 0.4299, 0.0987, 0.7663], ["O", 0.6984, 0.3617, 0.9316], ["Nb", 0.3164, 0.7841, 0.0201], ["Nb", 0.2854, 0.2553, 0.5042], ["Nb", 0.5599, 0.4184, 0.9203], ["O", 0.4148, 0.3311, 0.4815], ["Nb", 0.5498, 0.401, 0.4139], ["O", 0.3013, 0.7273, 0.8711], ["O", 0.9962, 0.0916, 0.3168], ["Nb", 0.0213, 0.4885, 0.8898], ["Nb", 0.747, 0.0592, 0.0818], ["O", 0.7491, 0.4051, 0.6636], ["Ga", 0.04, 0.752, 0.754], ["O", 0.5398, 0.5187, 0.5191], ["O", 0.8638, 0.9662, 0.0126], ["O", 0.1578, 0.7913, 0.6777], ["Ga", 0.7616, 0.7687, 0.7179], ["Ga", 0.1898, 0.9322, 0.2315], ["Ga", 0.8292, 0.3271, 0.0013], ["O", 0.6906, 0.6332, 0.708], ["O", 0.3289, 0.1111, 0.522], ["O", 0.064, 0.2466, 0.1121], ["Ga", 0.299, 0.7422, 0.6988], ["O", 0.8996, 0.7163, 0.6946], ["O", 0.3196, 0.4936, 0.1064], ["O", 0.6749, 0.8471, 0.616], ["Ga", 0.9367, 0.6447, 0.4525], ["O", 0.5504, 0.9246, 0.7853], ["O", 0.8483, 0.5496, 0.5325], ["O", 0.6134, 0.0633, 0.9915], ["Nb", 0.9735, 0.9363, 0.4025], ["O", 0.864, 0.4122, 0.1302], ["Ga", 0.1991, 0.5572, 0.1482], ["O", 0.7609, 0.8115, 0.8735], ["O", 0.9241, 0.7351, 0.0805], ["Ga", 0.066, 0.2298, 0.9376], ["O", 0.4341, 0.8885, 0.9871], ["O", 0.9987, 0.3317, 0.3208], ["O", 0.1932, 0.0803, 0.197], ["Nb", 0.9839, 0.4584, 0.2279], ["Nb", 0.4894, 0.0042, 0.8997], ["Ga", 0.0944, 0.3364, 0.6472], ["Ga", 0.3355, 0.0236, 0.6506], ["O", 0.5324, 0.6501, 0.2754], ["O", 0.7215, 0.9004, 0.1448], ["O", 0.7234, 0.1153, 0.2336], ["Nb", 0.4053, 0.7591, 0.3367], ["O", 0.1105, 0.4372, 0.7764], ["Ga", 0.5458, 0.5867, 0.6652], ["Nb", 0.6884, 0.1362, 0.4003], ["O", 0.3494, 0.0853, 0.9614], ["O", 0.0314, 0.8425, 0.8964], ["O", 0.4684, 0.7057, 0.7041], ["O", 0.9628, 0.3681, 0.5757], ["O", 0.6925, 0.7027, 0.0894], ["O", 0.4547, 0.3002, 0.9194], ["O", 0.8825, 0.5212, 0.8348], ["O", 0.0816, 0.0779, 0.9604], ["Nb", 0.6288, 0.7668, 0.231], ["Ga", 0.0552, 0.7334, 0.0088], ["O", 0.0675, 0.6419, 0.8748], ["O", 0.1993, 0.4057, 0.5337], ["O", 0.7886, 0.2159, 0.5], ["O", 0.9208, 0.5697, 0.3065], ["O", 0.5423, 0.5173, 0.0388], ["O", 0.284, 0.6174, 0.5997], ["O", 0.7075, 0.4063, 0.4027], ["Ga", 0.9765, 0.9788, 0.9048], ["Nb", 0.2104, 0.553, 0.4714], ["O", 0.1388, 0.5119, 0.289], ["O", 0.0541, 0.2197, 0.7626], ["O", 0.5154, 0.8594, 0.2436], ["O", 0.062, 0.9901, 0.5293], ["O", 0.1231, 0.2039, 0.5592], ["O", 0.7155, 0.7823, 0.3677], ["O", 0.2217, 0.9074, 0.0654], ["Nb", 0.0845, 0.2036, 0.2671], ["O", 0.819, 0.1783, 0.0232], ["O", 0.8262, 0.988, 0.4208], ["Ga", 0.8153, 0.554, 0.6917], ["O", 0.9586, 0.0164, 0.7479], ["Nb", 0.7969, 0.8031, 0.0325], ["O", 0.2185, 0.2516, 0.936], ["O", 0.4962, 0.4364, 0.2692], ["O", 0.4787, 0.7952, 0.4757], ["O", 0.0795, 0.6129, 0.4988], ["O", 0.2205, 0.2509, 0.3482], ["Nb", 0.8174, 0.3741, 0.5283], ["Ga", 0.2192, 0.0606, 0.0349], ["Nb", 0.3372, 0.2196, 0.8458], ["Ga", 0.516, 0.836, 0.6419], ["O", 0.296, 0.8602, 0.3128], ["Ga", 0.7119, 0.8993, 0.4697], ["O", 0.054, 0.8883, 0.2718], ["O", 0.9348, 0.7942, 0.4486], ["O", 0.6173, 0.0156, 0.4632], ["O", 0.5802, 0.233, 0.3919], ["O", 0.9605, 0.3376, 0.9232], ["O", 0.0626, 0.5036, 0.0669], ["Ga", 0.4502, 0.5476, 0.164], ["O", 0.2115, 0.0513, 0.7404], ["Nb", 0.0776, 0.0866, 0.6709], ["O", 0.5294, 0.4802, 0.7773], ["O", 0.316, 0.6306, 0.3619]]}, "run_times": ["r²SCAN and HSE06 on the channel's crystal in our DFT code (8 atoms): 8 s on 16 vCPUs (Intel Xeon).", "melt and quench of the insulator on the channel with PET-MAD, 10 runs (282 atoms): 918 to 2,003 s each on 16 vCPUs (AMD EPYC, Intel Xeon).", "r²SCAN relaxation of the stack in our DFT code, 10 runs (378 atoms): 233 to 570 s each on 16 vCPUs (AMD EPYC, Intel Xeon).", "melt, quench and vibrations of the glass with PET-MAD, on its energy's gradient, 6 runs (108 atoms): 2,719 to 3,807 s each on 4 vCPUs (AMD EPYC).", "r²SCAN relaxation of the glass in our DFT code, 6 runs (108 atoms): 128 to 1,104 s each on 16 vCPUs (AMD EPYC, Intel Xeon).", "levels of the glass in our DFT code, once with HSE06 and twice with dielectric-dependent PBE0, 6 runs (108 atoms): 348 to 615 s each on 16 vCPUs (AMD EPYC, Intel Xeon)."]}